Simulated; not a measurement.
{"formula": "Ra2VSi2O8", "space_group": "P4bm", "property": "magnetic ordering temperature, exchange couplings and magnons", "method": {"name": "r²SCAN+U (U = 1 eV on V) fit to collinear orders' energies, with a classical Monte Carlo", "program": "The DFT code and UppASD 6.0.2", "known_error": "On oxides and fluorides with a U it was mostly too low, and came within a quarter of the measured ordering temperature for 7 of 9 in our first test but only 1 of 11 in a second, where it gave 0.1 to 2 times the measured one, and it was far too high for a ferromagnetic iodide."}, "notes": ["These values belong to the calculated collinear order, which may well not be the real one, and another order would have others.", "The couplings are from the energies of collinear orders, with the relaxed crystal held. 13 runs were made, in cells of up to 52 atoms. The k-meshes have 12 to 27 points.", "The model leaves out anisotropy, which can hold a collinear order against a small gain.", "The Curie–Weiss temperature is much rougher than an ordering temperature, and can have the wrong sign where couplings compete.", "A coupling's neighbours are the number of such pairs that an atom of its first site has, on average.", "With the same couplings, quantum spins S would have mean-field and Curie–Weiss temperatures (S + 1)/S times as large as these classical ones.", "With a U the couplings and magnons may still be too strong. Classical spins order too low, which can hide that in the temperature.", "The values leave out spin–orbit coupling.", "The remaining notes are on the crystal's structure and ground state.", "Nearly all the compounds of Ra from which the hull is built are copies of like elements' compounds, so a missing competing phase is likelier than usual.", "r²SCAN+U can choose the wrong magnetic order, or give one to a crystal that really has none.", "A U can give moments to a compound with one d electron that really has none, as it does the metal SrVO₃, and VO₂, whose ions really pair."], "caution": "Some of these results are doubtful; see the notes after them.", "values": {"neel_temperature_K": null, "mean_field_temperature_K": null, "curie_weiss_temperature_K": -0.96, "model_keeps_the_order": false, "magnon_bandwidth_meV": null, "mean_spins_with_what_they_induce_μB": {"V": 1.0}, "chief_couplings": [{"pair": "V–V", "distance_Å": 5.38, "neighbours": 2, "spins": "parallel", "J_meV": 0.0}, {"pair": "V–V", "distance_Å": 6.06, "neighbours": 4, "spins": "opposed", "J_meV": -0.06}, {"pair": "V–V", "distance_Å": 8.1, "neighbours": 8, "spins": "opposed", "J_meV": 0.0}, {"pair": "V–V", "distance_Å": 8.57, "neighbours": 4, "spins": "parallel", "J_meV": -0.01}]}, "structure": {"cell": {"a": 8.566, "c": 5.381}, "sites": [["Ra", "4c", 0.1719, 0.6719, 0], ["V", "2a", 0, 0, 0.466], ["Si", "4c", 0.3709, 0.8709, 0.4819], ["O", "2a", 0, 0, 0.7684], ["O", "2b", 0.5, 0, 0.3735], ["O", "4c", 0.372, 0.872, 0.7781], ["O", "8d", 0.0766, 0.2062, 0.3555]], "relaxed_in": "r²SCAN+U (U = 1 eV on V)", "starting_structure": "a guess, made by putting other elements into another crystal's structure, with its cell estimated from like compounds, by learned potentials and a fit to DFT's volumes"}, "ground_state": {"method": "r²SCAN+U", "program": "dft", "energy_above_hull_meV_per_atom": 0, "magnetic_order": "antiferromagnetic", "kind_of_order_is_decided_in_this_method": false}, "notes_on_the_results": {"notes": ["They are fitted to E = −Σ J e·e over pairs of unit vectors, so a positive J favours parallel spins. There are 4 couplings, out to 8.6 Å, which take in those of longer bonds. The fit misses the energies by 0.00 meV per spin, where those energies span 0.25 meV per spin.", "All of one atom's couplings add up to: V +0.17 meV. In such a sum each counts as positive where it favours this order. In the model, parallel spins lie 0.21 meV per spin above this order, with the structure held.", "Cooled in UppASD, the model ends in another collinear order, 0.03 meV per spin below this order. That gain is 22.2% of the cooled state's energy. In that state the V–V pairs at 5.38 Å that are parallel in this order have a mean cosine of −1.00, and the V–V pairs at 8.10 Å that are opposed in this order have a mean cosine of +1.00.", "In a classical Monte Carlo (UppASD) the cooled state orders at 0.54 K, against 0.86 K in mean field. Since that state isn't the collinear order that was calculated, neither of its temperatures is given as a value.", "The remaining notes are on the crystal's structure and ground state.", "The magnetic order is undecided, since the lowest states are too close to rank with confidence.", "The gap depends on the order: in r²SCAN+U and on the same k-points, another state, with a net moment of 1.0 μB per formula unit, has a gap that is 0.11 eV narrower."]}, "run_times": {"this_property": ["r²SCAN+U single point, 2 runs (26 atoms, 24 k-points, spin-polarised): 87 to 94 s each on 4 vCPUs (Intel Xeon).", "r²SCAN+U single point, 11 runs (52 atoms, spin-polarised): from 62 s (12 k-points) to 2.9 min (3×3×3 k-mesh) on 16 vCPUs (Intel Xeon), summing to 18 min.", "UppASD, classical Heisenberg Monte Carlo temperature scan with the model's ground state (2 spins and 18 couplings per cell, supercells of some thousands of spins): 38 s on 16 vCPUs (AMD EPYC).", "Together these used 5.0 vCPU-hours."]}}